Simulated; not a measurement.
{"formula": "Y4AuGa3", "space_group": "Pmm2", "property": "orbital make-up of the electronic states", "method": {"name": "r²SCAN, with Löwdin's projections of the states", "program": "our DFT code", "known_error": "In our tests on 61 crystals, our DFT code and VASP agreed within 0.05 eV on a centre and 1 point on a share nine times in ten, but another choice of orbitals often changes a share by 10 to 60% of itself, and typically moves a centre by 0.1 eV, or by 0.3 for an early metal's d and 0.7 for a metal's p."}, "notes": ["Our DFT code projects the states on free atoms' orbitals, made orthogonal by Löwdin's method, and our own script averages over energy, so counts and shares are approximate.", "A shell's centre is the mean energy of the middle 80% of its filled states, over all its element's atoms, and its marks are the means around their 10% and 90% points. Its count includes its share of the bonds, so a formally empty shell has one too.", "Energies are from the Fermi level, and states are counted down to −12 eV, or −17 for Y 4d, Ga 4s and Ga 4p. A shell may have gaps between its marks, so its centre is a mean and needn't be a level. Weight in a distant band can pull a mark far out, and the centre too.", "Densities of states are of both spins, and are converged to about 5%, except beside narrow peaks and in dips. Those at the Fermi level are averaged over about 0.1 eV, so beside a steep edge they take in its tail.", "The rest of the states lies in shells that aren't named, such as most elements' outer s, or in no orbital, as between the atoms. Most metals' empty p shells aren't projected on, so their neighbours' counts and shares take in part of that weight.", "The d shell of Y is wide enough to take in part of the neighbours' states, so its weight in the filled states and at the Fermi level can be too high.", "These states are calculated without spin–orbit coupling, which would split Au 5d."], "values": {"filled_shells": {"Y 4d": {"electrons_per_atom": 1.9, "centre_eV": -1.77, "lower_mark_eV": -5.7, "upper_mark_eV": -0.2}, "Au 5d": {"electrons_per_atom": 9.5, "centre_eV": -5.07, "lower_mark_eV": -5.5, "upper_mark_eV": -4.4}, "Ga 4s": {"electrons_per_atom": 1.1, "centre_eV": -6.19, "lower_mark_eV": -8.0, "upper_mark_eV": -3.1}, "Ga 4p": {"electrons_per_atom": 2.5, "centre_eV": -1.78, "lower_mark_eV": -5.3, "upper_mark_eV": -0.4}}, "states_at_the_fermi_level_per_eV_per_atom": 0.58, "mean_states_per_eV_per_atom_in_ranges_from_the_fermi_level": {"−1.5 to 0 eV": 0.78, "−0.3 to 0 eV": 0.68, "0 to 0.3 eV": 0.64, "0 to 1.5 eV": 0.65}, "shares_at_the_fermi_level_percent": {"Y 4d": 65, "Ga 4p": 23, "Au 5d": 1, "Ga 4s": 1, "the rest": 10}, "states_at_the_fermi_level_per_eV_per_atom_of_its_element": {"Y 4d": 0.75, "Au 5d": 0.067, "Ga 4s": 0.014, "Ga 4p": 0.35}}, "structure": {"cell": {"a": 4.19, "b": 4.165, "c": 11.004}, "sites": [["Y", "1a", 0, 0, 0], ["Y", "1b", 0, 0.5, 0.2799], ["Y", "1c", 0.5, 0, 0.5016], ["Y", "1d", 0.5, 0.5, 0.7796], ["Au", "1a", 0, 0, 0.7237], ["Ga", "1b", 0, 0.5, 0.5558], ["Ga", "1c", 0.5, 0, 0.213], ["Ga", "1d", 0.5, 0.5, 0.0686]], "relaxed_in": "r²SCAN", "starting_structure": "a calculated one from the Alexandria database"}, "ground_state": {"method": "r²SCAN", "program": "our DFT code", "energy_above_hull_meV_per_atom": 33, "magnetic_order": "none"}, "notes_on_the_results": {"notes": ["Within 1.5 eV of the Fermi level the density of states, per eV and atom and averaged over about 0.1 eV, is highest (1.24) at −0.45 eV. It stays above half of that from −1.18 to −0.08 eV. Within 1.5 eV of the Fermi level it is lowest (0.47) at −1.40 eV."]}, "run_times": {"this_property": ["Our DFT code, r²SCAN single point with density of states (8 atoms, 324 k-points, 1,536-point k-mesh for the density of states): 36 s on 16 vCPUs (AMD EPYC)."]}}